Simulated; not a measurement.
{"formula": "Gd(SeO3)Cl", "space_group": "Pnma", "property": "electric field gradients and quadrupole couplings", "method": {"name": "r²SCAN", "program": "dft", "known_error": "In our tests on 74 crystals, none a known magnet or with a U, 83 quadrupole couplings lay typically 10% from the measured ones, but small ones can be far off, and in four salts with nearly degenerate d orbitals Fe's Mössbauer splittings were mostly 1.6 to 3 times too large."}, "notes": ["The gradients are for atoms at rest. Vzz is the tensor's principal value of largest size. A coupling is the size of eQVzz/h, for the isotope's tabulated quadrupole moment Q (Stone, IAEA, INDC(NDS)-0833, 2021). A site's number counts its element's sites in the structure's order.", "Spin–orbit coupling is left out, which can move the gradients at and beside Gd. In our tests it moved some heavy elements' by next to nothing, and Bi's in Bi₂Se₃ by over half.", "The gradient at Gd is less sure than the known error says: in our tests on three metals, Gd's was 0.4 to 1.6 times the measured one.", "The gradients are those of the magnetic state, whose order, uneven filling of the orbitals or slight distortion can give a site a gradient or an asymmetry that the structure's symmetry forbids. Where it makes a site's atoms differ, the largest is given. An NQR line leaves out the hyperfine field of that order, which would split it.", "The remaining notes are on the crystal's structure and ground state.", "The gap in r²SCAN is typically 20 to 30% too narrow, by our tests.", "r²SCAN can choose the wrong magnetic order, or give one to a crystal that really has none."], "caution": "The crystal's structure or ground state is in some doubt; see the notes after the results.", "structure": {"cell": {"a": 7.345, "b": 7.043, "c": 8.9}, "sites": [["Gd", "4c", 0.1072, 0.25, 0.0389], ["Se", "4c", 0.2122, 0.25, 0.6318], ["Cl", "4c", 0.4416, 0.25, 0.1828], ["O", "4c", 0.2514, 0.25, 0.817], ["O", "8d", 0.1425, 0.5745, 0.0693]], "relaxed_in": "r²SCAN", "starting_structure": "a calculated one from the Materials Project"}, "values": {"sites": {"Gd": {"Vzz_1e21_V_per_m2": -10.8, "asymmetry": 0.5, "isotope": "155Gd", "quadrupole_coupling_size_MHz": 332, "highest_NQR_line_MHz": 173}, "Se": {"Vzz_1e21_V_per_m2": -35.9, "asymmetry": 0.16}, "Cl": {"Vzz_1e21_V_per_m2": 5.0, "asymmetry": 0.35, "Vzz_axis": "at 18° to its shortest bond (to Gd)", "isotope": "35Cl", "quadrupole_coupling_size_MHz": 9.88, "highest_NQR_line_MHz": 5.04}, "O1": {"Vzz_1e21_V_per_m2": 13.1, "asymmetry": 0.15, "isotope": "17O", "quadrupole_coupling_size_MHz": 8.12, "highest_NQR_line_MHz": 2.42}, "O2": {"Vzz_1e21_V_per_m2": 13.2, "asymmetry": 0.11, "isotope": "17O", "quadrupole_coupling_size_MHz": 8.19, "highest_NQR_line_MHz": 2.45}}}, "ground_state": {"method": "r²SCAN", "program": "dft", "energy_above_hull_meV_per_atom": 0, "magnetic_order": "antiferromagnetic", "kind_of_order_is_decided_in_this_method": false}, "notes_on_the_results": {"notes": ["By Löwdin's projections, Cl's p orbital along the axis of Vzz holds 1.77 electrons, and the two across it 1.89 each on average. These counts move charge from anions to cations, so they compare only between sites with like neighbours, and to about 0.03 electron. In our tests an imbalance of under 0.2 electron followed the gradient poorly.", "The remaining notes are on the crystal's structure and ground state.", "The magnetic order is undecided, since the lowest states are too close to rank with confidence."]}, "run_times": {"this_property": ["r²SCAN single point with electric field gradients (24 atoms, 96 k-points, spin-polarised): 77 s on 16 vCPUs (AMD EPYC).", "r²SCAN single point (24 atoms, 96 k-points, spin-polarised): 85 s on 16 vCPUs (AMD EPYC).", "Together these used 43 vCPU-minutes."]}}